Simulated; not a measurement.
{"film": "Ti5Si3", "face": "Ti₅Si₃(0001)", "precursor": "Ti(CH3CH(CH3)O)4", "co_reactants": ["SiHCl3", "H2"], "about": "A calculated cycle of thermal atomic layer deposition (ALD), in growth on one face of the film itself, so it says nothing of nucleation on another material. Its values are calculated, and use a measurement only where they say so. The precursor and the process may never have been tried, and volatility wasn't calculated. * marks an adsorbed species, (g) a gas and (s) a solid. Formulas show which atoms are joined, and no multiple bonds.", "caveat": "In rev-vdW-DF2's tests of this slab with Cl, CO and an adatom, a finer k-mesh than the energies' moved an energy of adsorption by up to 0.005 eV (0.2%), and more held layers by 0.08 eV (3.8%), where the percentages are of those energies' mean size. The moments lie in the slab's held underside, and the calculated crystal has none. They vary by a few μB a cell with the method and the k-mesh, at little cost in energy. r²SCAN+rVV10 would make the clean slab a stronger magnet, and 10 meV an atom lower than without spin, but that state isn't used.", "series": ["Thermal ALD on Ti₅Si₃(0001) with SiHCl3 and then H2, in which the metal's precursor changes", "Thermal ALD on Ti₅Si₃(0001) from Ti(CH3CH(CH3)O)4, in which the co-reactant changes", "Thermal ALD from Ti(CH3CH(CH3)O)4 and SiHCl3 and then H2, in which the film or its face changes"], "conditions": "Ti(CH3CH(CH3)O)4 at 10 Pa for 2 s, then SiHCl3 at 100 Pa for 10 s, then H2 at 100 Pa for 10 s, each followed by 5 s in vacuum.", "method": {"slab": "The slab was cut from the crystal at rev-vdW-DF2's lattice (a = 7.444, c = 5.105 Å), and is 7.7 Å thick, with its lowest 53% of atoms held and Si and Ti outermost. In rev-vdW-DF2 it had the lowest surface energy of 13 endings of 3 low-index faces that aren't polar, each in its smallest cell, at chemical potentials midway between those of the film's equilibria with its two neighbouring solids. It's a magnet in rev-vdW-DF2, with up to 0.3 μB on an atom, and the learned potentials that proposed its structures take no spin.", "dft": "Plane-wave PAW DFT in our DFT code. Each adsorbed fragment and each step was calculated alone on a slab about 11 to 14 Å wide. Learned potentials proposed poses and paths, and rev-vdW-DF2 gave the structures and the adsorbates' harmonic vibrations. r²SCAN+rVV10, optB88-vdW and RPBE are single points on those. optB88-vdW is close kin to rev-vdW-DF2, so their agreement shows little. RPBE has no dispersion, and can leave a molecule unbound on those structures, which acts as a false barrier to its landing, so its kinetics means little for bulky precursors. r²SCAN+rVV10 would make this slab a magnet, so for states with a moment it ran without spin, and rev-vdW-DF2's change with spin was added. ", "network": "The steps were listed by rule: the loss of each ligand, the scissions of small fragments, chosen transfers of H and of ligands, and the ways to volatile products. A step outside that list may be faster. A metal complex or silane that any of our cycles doses is taken only in the pose in which it lands, even where a step makes it on the face. Some have a form that is lower by 0.2 to about 2 eV, so such a step can be far too slow. A larger ligand breaks down only by the one or two routes that a rough search with the learned potential PET-MAD found easiest, and takes H in one order. That choice matters: for one Ru precursor, adding other cycles' carbon fragments cut the growth 7 to 600 times, and the precursor's own deposition thousands of times.", "rates": "Harmonic transition-state theory, on the adsorbates' own modes less a saddle's lowest, with those under 50 cm⁻¹ raised to that, and ideal gases with their full entropy. There's no tunnelling, and equivalent paths count once. Diffusion and a molecule's landing in its adsorbed state are assumed to have no barrier. An atom joins or leaves a solid, with no barrier, as a bare adatom. On a flat face a lone one usually lies well above the solid, so the last ligand may leave more easily at a real step or island. A metal atom can also do so with one of the face's O, as at a kink, and in a further run with one halogen. Either can give etching, which may or may not be real. Where DFT's layers of a compound film's own elements, or of Al or Zn, gather into islands, atoms also pass straight between those and the solids, which can speed etching as well as growth, though a step's values are a lone adatom's. Other atoms first have to leave theirs.", "simulation": "Our own mean-field rate equations, with 15 sites a nm² and nothing fitted to measurements, ran from the clean face for up to 100 cycles. Residues can go on building up for thousands, so even a growth that isn't marked as still changing may later fall, or stop. By-products never return, one with a metal, Si or B but no C or H leaves no faster than its vapour pressure in that functional allows (where it isn't also a reactant, and the calculated solids and 100 Pa of O2 can make it up; RPBE's is often many powers of ten above the others', and can give false etching), and the face keeps its structure. In a cycle, residues stay on top and block the face, and a solid that their chemical potentials favour is only noted. The precursor was also run by itself, on the steps that all its cycles on this face share, and once more with its metal's carbides, nitrides, oxides and phosphides free to grow and one atomic layer of the film within reach. Any carbon of its own can also become graphite, with no barrier, in a third such run, and in no other. In those three its own O, and its N except on a nitride, are crowded as its other fragments are. No other solid has a surface of its own, so the model can miss the growth of an oxide that ends a real window. The cycles ended sooner only where they repeated exactly, or were very slow to integrate. Any others are marked as still changing if their deposit varied by over 5% plus 0.005 atoms a nm² in the last 30, unless they swing. A swing's mean can depend on the time steps. The metal and each calculated compound of the film's two elements can grow, with no barrier to nucleation or to mixing, though a bare metal atom reaches a compound only through its pure solid, and one atomic layer of the earlier film can react in each cycle, or in the whole of a reactant's run by itself. Many windows rest on that depth. Si or B that nothing takes up stays adsorbed, so its dose limits itself by assumption. Bare foreign adatoms that are under 1e-20 a site name no solid, unless the face also holds islands of them, or bare carbon chains.", "crowding": "A fragment's binding weakens as in DFT's layers of it, or of one with the same two or more atoms other than H, and steeply beyond the densest, which a small cell can make too sharp for a large ligand. Any other, and NH3, is raised by the layer's spreading pressure times its van der Waals footprint, and if it's volatile by at most its binding. Any attraction in DFT's layers is left out, unless single atoms gather into islands. A gas with a calculated vapour pressure counts as volatile above 1e-4 Pa, a sharp switch that can itself start or stop the growth. Only this cycle's own layers lend their curves, so another cycle on this face may crowd the same fragment differently. A molecule that may lie on top of the layer takes almost no room, so one that evaporates slowly can pile up past a layer. A metal complex's saddle is raised as its reactants are, and any other by the mean of its two sides. There are no hydrogen bonds between unlike species, so NH3 and H2O are hindered too much. In 5678 of our rev-vdW-DF2 calculations of a fragment or a saddle in a layer of another, made after this rule was chosen, the mean rise was 0.52 eV, and 0.80 eV by this rule, whose mean error was 0.50 eV (77% of the rises' mean size). 40% of those layers were of O, CO, Cl or F, and 75% on pure metals. A full layer can jam, since a step's products need their whole size in it, which can give a false lack of growth. Growth can be very sensitive to those sizes: making one residue 7% smaller cut one cycle's a hundredfold, and giving fragments that differ only in H their own sizes, in place of one, moved some onsets by over 200 K, in several functionals alike. The model also assumes that H crowds only H, that bare metal atoms crowd only each other, that a co-reactant's own O, N, halogen, Si, B, Al or Zn species crowd only each other (but for O beside a halide or oxide precursor), and that all the rest crowd each other. In DFT's layers those groups do crowd each other. The assumption stands in for a real layer's defects and for reactions on top of it, so the groups' amounts can add up to more than a real face holds. One further run has a single group. Where a layer was calculated in two cells, and its lone fragment binds more strongly in the wider one than in the narrower, that gain is left out, as is any smaller repulsion."}, "checks_against_measurements": ["This model missed our pass mark against published processes (70% of each outcome right, and temperatures within 50 K, better than guessing their median and 75% in order). So did an earlier version, whose cases guided its changes. It ran at its own doses, on flat faces, and is fitted to no case, but wasn't built blind to any. Growth counted, self-limited or not, at any temperature that the paper tried, unless one foreign solid stayed favoured. The figures are rev-vdW-DF2's. Its new cases are too few for a pass. Of 6 processes that grew the metal, it grew it in 3, but all of those are just old cases with one more dose. In 6 that grew an oxide or a nitride, it grew no metal, but nothing else either. For 7 precursors, its temperatures of decomposition were a mean 219 K from the published ones (42% of the absolute temperature; +162 K with its sign), or 120 K (23%; +40 K) if their carbon can become graphite, against 85 K for guessing their median. Many of the published ones are only upper bounds, and one is disputed. On the old cases, which are no test of the changes, it grew the metal in 19 of the 24 that did (RPBE in 4, and rev-vdW-DF2 in 2 if every adsorbate crowds every other), and wrongly in 3 of the 11 that didn't. It was off by 78 K (16%; +58 K) in 18 lowest reported temperatures of growth, against 47 K for guessing, and by 267 K (50%; +255 K) in 8 of decomposition, or 126 K (24%; +37 K) with graphite, against 86 K. Temperatures outside 50 to 650 °C count as those ends, and without graphite 9 of the 15 precursors didn't decompose below 650 °C. Most of the processes that grew the metal burn the ligands of Ru, Rh or Ir, and none confirms the model's growth from a chloride, or of a silicide or an aluminide.", "The model also missed our pass mark on published processes for Co, Cu, Ni, Pt, W and four nitrides, with no silicide or aluminide among them. They were listed beforehand, but the model was then changed after runs on closely related cycles, and a few weren't calculated. In rev-vdW-DF2 it grew the metal in 13 of 15 that did (7 if every adsorbate crowds every other, and 4 in RPBE), though two of those were only a Cu precursor's own decomposition. The count stayed at 13 until more of nitrogen's steps were added, which made it 14, but that came after these results had been seen, so the gain is no test. It grew the metal in just 2 of 12 more that had been set aside as poorer tests. It grew a conducting nitride in 2 of 10 that did, and only from 450 °C. Of 28 that gave an oxide, another nitride or nothing, it wrongly grew the conductor in 11 (4 with that crowding), and nothing in 14. With O₂ or O₃ as the only co-reactant, all 12 processes of Co, Cu, Ni and W really gave oxides, but it gave the metal in 7. It was off by a mean 122 K (23% of the absolute temperature; +89 K with its sign) in 11 lowest reported temperatures of growth, most of all on the nitrides, against 79 K for guessing their median. In 11 temperatures of decomposition, many only bounds and none on Cu or Ni, it was off by 264 K (51%; +264 K), or 135 K (26%; +84 K) with graphite, against 66 K. Those figures count as 650 °C the 2 that didn't grow below that, and the 7 that didn't decompose (1 with graphite).", "Against the tabulated enthalpies of 26 whole reactions of 12 precursors (halides, carbonyls and RuO₄), for each molecule of precursor, the mean absolute error was 1.57 eV (47% of the mean size) in rev-vdW-DF2, 1.59 (47%) in r²SCAN+rVV10, 1.94 (57%) in optB88-vdW and 1.76 (52%) in RPBE. Every one was too far uphill in every method, so the methods' spread doesn't show this error. VASP repeated three of them in all but RPBE, and was a further 0.05 to 0.36 eV uphill (2% to 13% of the error). In rev-vdW-DF2, 93 differences between them of over 0.3 eV (5.1 on average) were 15% off, and 95% had the right sign. So rev-vdW-DF2 missed our pass mark (0.5 eV and 15%). For 3 that burn two precursors' ligands, the mean absolute error was 5.53 eV (8.9% of the mean size) in rev-vdW-DF2, 4.46 (7.1%) in r²SCAN+rVV10, 5.67 (9.1%) in optB88-vdW and 4.88 (7.8%) in RPBE. So rev-vdW-DF2 missed our pass mark (the same).", "Against 15 barriers of small molecules on Ru, Rh, Ir and NiAl, derived from measurements (three are those of functionals that match molecular beams, one of them RPBE), the mean absolute error was 0.41 eV (46% of the mean size) in rev-vdW-DF2, 0.50 (55%) in r²SCAN+rVV10, 0.35 (39%) in optB88-vdW and 0.16 (18%) in RPBE. On average rev-vdW-DF2 put the 7 from the gas 0.56 eV (77%) too low, the 5 splittings on the surface 0.29 eV (31%) too low and the 3 recombinations 0.28 eV (22%) too high. In rev-vdW-DF2, 29 differences between them of over 0.2 eV (0.87 on average) were 58% off, and 86% had the right sign. So rev-vdW-DF2 missed our pass mark (0.2 eV and 25%, with differences under 50% off and 85% right in sign). RPBE met it. Trends between faces are barely tested. No measured case had a halogen, a precursor or a large ligand, or was on Mo or a silicide.", "Against 9 binding energies of H, O and small molecules on Ru, Rh and Ir, derived from measurements, the mean absolute error was 0.33 eV (29% of the mean size) in rev-vdW-DF2, 0.49 (43%) in r²SCAN+rVV10, 0.33 (29%) in optB88-vdW and 0.29 (25%) in RPBE. In rev-vdW-DF2, all of them were too strong. RPBE's error is mostly that of NH₃ and two alkanes, which it binds too weakly or not at all. In rev-vdW-DF2, 7 differences between them of over 0.2 eV (0.61 on average) were 25% off, and 100% had the right sign. So rev-vdW-DF2 missed our pass mark (0.2 eV and 25%, with differences under 50% off and 85% right in sign). Trends between faces are barely tested. No measured case had a halogen, a precursor or a large ligand, or was on Mo or a compound."], "this_network": {"fragments": 85, "steps": {"with a saddle": 117, "with no saddle on their lowest proposed path": 10, "with an estimated top": 2, "dropped, since a fragment of theirs falls apart by itself": 1}, "layers": 17}, "how_steps_are_given": "Each functional's list is the reaction energy and the barrier (electronic, in eV), and log10 of the rate constant per second at 200, 300 and 400 °C. All are for the bare face, and count from reactants that lie apart, so crowding changes them. A rate is the constant times each reactant's coverage, and a landing's is for one site at its dose's pressure. The bonds and the prefactor are rev-vdW-DF2's, and the prefactor goes with the electronic barrier at 300 °C. The lists of fastest steps rank only scissions, chosen transfers and desorption, and not additions or most other reverse steps, which may be faster.", "cycle": {"simulation": "rev-vdW-DF2's at 350 °C", "outcome": "etching; a dose converts or removes nearly all of the main solid within reach, so the amounts may depend on that assumed depth", "route": "A closed route for one unit of film, which doesn't run at any useful rate. It's pieced together from the commonest steps in any of that simulation's cycles, with a preference for taking up a co-reactant and for ordinary by-products. On balance this route takes up no H2.", "net": {"reaction": "5 Ti(CH3CH(CH3)O)4(g) + 12 SiHCl3(g) → Ti5Si3(s) + 9 SiCl4(g) + 20 CH3C(CH3)O(g) + 16 H2(g)", "electronic energy, and free energy at 200, 300 and 400 °C with each gas at 1 bar, in eV": {"rev-vdW-DF2": [29.94, 6.81, 2.76, -1.28], "r²SCAN+rVV10": [32.59, 9.45, 5.41, 1.37], "optB88-vdW": [31.58, 8.44, 4.4, 0.36], "RPBE": [24.68, 1.55, -2.5, -6.54]}, "agreement": "The functionals disagree on the sign at 300 °C, where they differ by up to 7.91 eV, or 210% of its mean size.", "by_other_methods": {"about": "Enthalpy at 298 K, partly from measurement. The gases and the solid's free atoms are in each method, in Gaussians, with rev-vdW-DF2's vibrations. The atoms condense by their elements' measured enthalpies of sublimation (CRC Handbook, 2000), and a compound forms from its elements in rev-vdW-DF2. It has no spin–orbit coupling, whose lowering of a heavy atom would put deposition further downhill. No rate or simulation uses it. Against the tabulated enthalpies of 12 reductions of gaseous halides and oxides by H₂, the mean absolute error was 0.46 eV (20% of the mean size) in ωB97M-V, 0.55 (23%) in ωB97M(2) and 0.35 (15%) in CCSD(T). So ωB97M-V missed our pass mark (0.5 eV and 15%). On the 26 reactions by which the slabs' methods were checked, the mean absolute error was 0.72 eV (21% of the mean size) in ωB97M-V, 0.85 (25%) in ωB97M(2) and 0.32 (9.4%) in CCSD(T). On the 3 that burn ligands, the mean absolute error was 1.68 eV (2.7% of the mean size) in ωB97M-V, 1.68 (2.7%) in ωB97M(2) and 0.32 (2.1%) in CCSD(T) (on the 1 that gave a value). No scored case had Rh or Ir.", "enthalpy_at_25_°C_eV": {"ωB97M-V": 23.81, "ωB97M(2)": 25.87}}}, "doses": [{"dose": "Ti(CH3CH(CH3)O)4", "sum": "5 Ti(CH3CH(CH3)O)4(g) → 5 Ti* + 20 CH3C(CH3)O(g) + 20 H*", "steps": [{"step": "Ti(CH3CH(CH3)O)4(g) → Ti(CH3CH(CH3)O)4*", "times": "5", "rev-vdW-DF2": [-3.74, 0.0, 3.7, 3.6, 3.6], "r²SCAN+rVV10": [-4.08, 0.0, 3.7, 3.6, 3.6], "optB88-vdW": [-3.95, 0.0, 3.7, 3.6, 3.6], "RPBE": [-0.95, 0.0, 3.3, 1.8, 0.7]}, {"step": "Ti(CH3CH(CH3)O)4* → Ti(CH3CH(CH3)O)3* + CH3CH(CH3)O*", "times": "5", "rev-vdW-DF2": [-1.67, 0.38, 9.2, 9.9, 10.3], "r²SCAN+rVV10": [-1.68, 0.45, 8.5, 9.3, 9.8], "optB88-vdW": [-1.54, 0.37, 9.3, 9.9, 10.4], "RPBE": [-1.23, 0.66, 6.2, 7.4, 8.2], "bonds_at_the_saddle": "Ti–O 2.50 Å", "log10_prefactor": 13.2}, {"step": "Ti(CH3CH(CH3)O)3* → Ti(CH3CH(CH3)O)2* + CH3CH(CH3)O*", "times": "5", "rev-vdW-DF2": [-0.69, 0.58, 7.4, 8.4, 9.1], "r²SCAN+rVV10": [-0.7, 0.66, 6.6, 7.7, 8.5], "optB88-vdW": [-0.58, 0.62, 6.9, 8.0, 8.8], "RPBE": [-0.55, 0.53, 7.9, 8.9, 9.5], "bonds_at_the_saddle": "Ti–O 3.73 Å", "log10_prefactor": 13.5}, {"step": "Ti(CH3CH(CH3)O)2* → Ti(CH3CH(CH3)O)(CH3C(CH3)O)* + H*", "times": "5", "rev-vdW-DF2": [-1.14, 0.33, 10.8, 11.1, 11.4], "r²SCAN+rVV10": [-1.26, 0.35, 10.5, 10.9, 11.2], "optB88-vdW": [-1.04, 0.39, 10.1, 10.5, 10.9], "RPBE": [-0.55, 0.63, 7.5, 8.4, 9.1], "bonds_at_the_saddle": "C–H 1.50 Å", "log10_prefactor": 14.0}, {"step": "Ti(CH3CH(CH3)O)(CH3C(CH3)O)* → Ti(CH3CH(CH3)O)* + CH3C(CH3)O*", "times": "5", "rev-vdW-DF2": [0.14, 0.5, 7.3, 8.2, 8.8], "r²SCAN+rVV10": [0.21, 0.54, 6.8, 7.8, 8.5], "optB88-vdW": [0.12, 0.52, 7.0, 8.0, 8.6], "RPBE": [-0.05, 0.52, 7.0, 8.0, 8.7], "bonds_at_the_saddle": "Ti–O 2.85 Å", "log10_prefactor": 12.6}, {"step": "Ti(CH3CH(CH3)O)* → Ti(CH3C(CH3)O)* + H*", "times": "15", "rev-vdW-DF2": [-1.04, 0.34, 10.6, 11.0, 11.3], "r²SCAN+rVV10": [-1.07, 0.41, 9.9, 10.4, 10.7], "optB88-vdW": [-0.94, 0.4, 10.0, 10.5, 10.8], "RPBE": [-0.48, 0.6, 7.8, 8.7, 9.3], "bonds_at_the_saddle": "C–H 1.50 Å", "log10_prefactor": 14.0}, {"step": "Ti(CH3C(CH3)O)* → Ti* + CH3C(CH3)O*", "times": "15", "rev-vdW-DF2": [0.06, 0.53, 6.7, 7.7, 8.4], "r²SCAN+rVV10": [0.1, 0.59, 6.0, 7.1, 7.9], "optB88-vdW": [0.02, 0.56, 6.3, 7.4, 8.1], "RPBE": [-0.08, 0.63, 5.6, 6.8, 7.6], "bonds_at_the_saddle": "Ti–O 3.75 Å", "log10_prefactor": 12.3}, {"step": "Ti* + CH3CH(CH3)O* → Ti(CH3CH(CH3)O)*", "times": "10", "rev-vdW-DF2": [0.49, 1.18, 0.1, 2.2, 3.7], "r²SCAN+rVV10": [0.48, 1.2, -0.2, 2.0, 3.5], "optB88-vdW": [0.47, 1.16, 0.2, 2.4, 3.9], "RPBE": [0.13, 0.94, 2.6, 4.3, 5.5], "bonds_at_the_saddle": "Ti–O 3.36 Å", "log10_prefactor": 12.6}, {"step": "CH3C(CH3)O* → CH3C(CH3)O(g)", "times": "20", "rev-vdW-DF2": [2.72, 2.72, -10.3, -5.3, -1.9], "r²SCAN+rVV10": [2.88, 2.88, -12.0, -6.7, -3.1], "optB88-vdW": [2.76, 2.76, -10.6, -5.6, -2.1], "RPBE": [1.5, 1.5, 2.8, 5.4, 7.3], "log10_prefactor": 18.6}]}, {"dose": "SiHCl3", "sum": "5 Ti* + 12 SiHCl3(g) + 20 H* → Ti5Si3(s) + 9 SiCl4(g) + 16 H2(g)", "steps": [{"step": "SiHCl3(g) → SiHCl3*", "times": "12", "rev-vdW-DF2": [-2.62, 0.0, 4.8, 4.8, 4.8], "r²SCAN+rVV10": [-2.68, 0.0, 4.8, 4.8, 4.8], "optB88-vdW": [-2.58, 0.0, 4.8, 4.8, 4.8], "RPBE": [-1.41, 0.0, 4.8, 4.8, 4.8]}, {"step": "SiHCl3* → SiHCl2* + Cl*", "times": "3", "rev-vdW-DF2": [-1.95, 0.05, 12.3, 12.4, 12.5], "r²SCAN+rVV10": [-2.05, 0.11, 11.7, 11.9, 12.1], "optB88-vdW": [-1.89, 0.02, 12.7, 12.7, 12.8], "RPBE": [-1.64, 0.17, 11.0, 11.3, 11.6], "bonds_at_the_saddle": "Cl–Si 2.46 Å", "log10_prefactor": 12.9}, {"step": "SiHCl3* → SiCl3* + H*", "times": "9", "rev-vdW-DF2": [-1.44, 0.3, 9.7, 10.2, 10.6], "r²SCAN+rVV10": [-1.54, 0.3, 9.7, 10.2, 10.6], "optB88-vdW": [-1.39, 0.33, 9.4, 10.0, 10.3], "RPBE": [-1.26, 0.35, 9.2, 9.8, 10.2], "bonds_at_the_saddle": "Si–H 2.09 Å", "log10_prefactor": 12.9}, {"step": "SiHCl2* → SiCl2* + H*", "times": "3", "rev-vdW-DF2": [-0.97, 0.27, 10.6, 11.0, 11.4], "r²SCAN+rVV10": [-0.96, 0.44, 8.7, 9.5, 10.1], "optB88-vdW": [-0.98, 0.25, 10.8, 11.2, 11.5], "RPBE": [-0.89, 0.42, 9.0, 9.7, 10.2], "bonds_at_the_saddle": "Si–H 2.10 Å", "log10_prefactor": 13.4}, {"step": "SiCl2* → SiCl* + Cl*", "times": "3", "rev-vdW-DF2": [-0.86, 0.64, 6.3, 7.5, 8.3], "r²SCAN+rVV10": [-0.87, 0.63, 6.3, 7.5, 8.3], "optB88-vdW": [-0.82, 0.59, 6.7, 7.8, 8.6], "RPBE": [-0.66, 0.44, 8.3, 9.1, 9.7], "bonds_at_the_saddle": "Si–Cl 3.13 Å", "log10_prefactor": 13.1}, {"step": "SiCl* → Cl* + Si*", "times": "3", "rev-vdW-DF2": [-1.47, 0.06, 11.9, 12.0, 12.0], "r²SCAN+rVV10": [-1.6, 0.08, 11.6, 11.8, 11.9], "optB88-vdW": [-1.46, 0.03, 12.1, 12.2, 12.2], "RPBE": [-1.27, 0.06, 11.9, 12.0, 12.0], "bonds_at_the_saddle": "Si–Cl 2.59 Å", "log10_prefactor": 12.5}, {"step": "SiCl3* + Cl* → SiCl4*", "times": "9", "rev-vdW-DF2": [2.46, 2.48, -13.1, -8.5, -5.3], "r²SCAN+rVV10": [2.62, 2.65, -15.0, -10.1, -6.6], "optB88-vdW": [2.39, 2.4, -12.3, -7.8, -4.7], "RPBE": [2.21, 2.21, -10.3, -6.2, -3.3], "bonds_at_the_saddle": "Cl–Si 2.79 Å", "log10_prefactor": 13.2}, {"step": "SiCl4* → SiCl4(g)", "times": "9", "rev-vdW-DF2": [2.35, 2.35, -8.3, -4.1, -1.2], "r²SCAN+rVV10": [2.31, 2.31, -7.9, -3.8, -0.9], "optB88-vdW": [2.35, 2.35, -8.2, -4.1, -1.1], "RPBE": [0.93, 0.93, 6.8, 8.4, 9.4], "log10_prefactor": 16.6}, {"step": "2 H* → H2*", "times": "16", "rev-vdW-DF2": [2.3, 2.41, -12.1, -7.6, -4.4], "r²SCAN+rVV10": [2.49, 2.59, -14.1, -9.2, -5.8], "optB88-vdW": [2.28, 2.4, -12.1, -7.5, -4.4], "RPBE": [2.16, 2.29, -10.9, -6.5, -3.5], "bonds_at_the_saddle": "H–H 0.84 Å", "log10_prefactor": 13.6}, {"step": "H2* → H2(g)", "times": "16", "rev-vdW-DF2": [0.38, 0.38, 10.9, 11.4, 11.8], "r²SCAN+rVV10": [0.42, 0.42, 10.5, 11.1, 11.5], "optB88-vdW": [0.36, 0.36, 11.2, 11.7, 12.0], "RPBE": [0.17, 0.17, 13.0, 13.1, 13.1], "log10_prefactor": 14.8}, {"step": "Ti* → Ti(s)", "times": "5", "reaction_energy_eV": {"rev-vdW-DF2": 0.0, "r²SCAN+rVV10": -0.03, "optB88-vdW": -0.03, "RPBE": 0.03}}, {"step": "Ti(s) + Si* → TiSi(s)", "times": "5", "reaction_energy_eV": {"rev-vdW-DF2": -1.29, "r²SCAN+rVV10": -1.45, "optB88-vdW": -1.22, "RPBE": -1.39}}, {"step": "5/2 TiSi(s) → 1/2 Ti5Si3(s) + Si*", "times": "2", "reaction_energy_eV": {"rev-vdW-DF2": 0.51, "r²SCAN+rVV10": 0.6, "optB88-vdW": 0.47, "RPBE": 0.6}}]}]}, "competing_reactions": {"fastest_steps_of_each_reactant_and_ligand": {"Ti(CH3CH(CH3)O)4*": [{"step": "Ti(CH3CH(CH3)O)4* → Ti(CH3CH(CH3)O)3* + CH3CH(CH3)O*", "values": "as above"}, {"step": "Ti(CH3CH(CH3)O)4* → Ti(CH3CH(CH3)O)3(CH3C(CH3)O)* + H*", "rev-vdW-DF2": [-0.53, 0.57, 8.6, 9.4, 9.9], "r²SCAN+rVV10": [-0.54, 0.69, 7.4, 8.3, 9.0], "optB88-vdW": [-0.51, 0.63, 8.0, 8.9, 9.5], "RPBE": [0.04, 1.09, 3.1, 4.8, 6.0], "bonds_at_the_saddle": "C–H 1.55 Å", "log10_prefactor": 14.4}, {"step": "Ti(CH3CH(CH3)O)4* → Ti(CH3CH(CH2)O)(CH3CH(CH3)O)3* + H*", "rev-vdW-DF2": [-1.28, 0.82, 5.7, 6.9, 7.7], "r²SCAN+rVV10": [-1.31, 0.89, 4.8, 6.2, 7.1], "optB88-vdW": [-1.2, 0.88, 4.9, 6.2, 7.2], "RPBE": [-0.53, 1.31, 0.4, 2.5, 4.0], "bonds_at_the_saddle": "C–H 1.41 Å", "log10_prefactor": 14.0}, {"step": "Ti(CH3CH(CH3)O)4* → Ti(CH3CH(CH3)O)4(g)", "rev-vdW-DF2": [3.74, 3.74, -16.3, -9.5, -4.8], "r²SCAN+rVV10": [4.08, 4.08, -20.0, -12.6, -7.4], "optB88-vdW": [3.95, 3.95, -18.6, -11.4, -6.4], "RPBE": [0.95, 0.95, 13.0, 13.1, 13.1], "log10_prefactor": 23.3}], "SiHCl3*": [{"step": "SiHCl3* → SiHCl2* + Cl*", "values": "as above"}, {"step": "SiHCl3* → SiCl3* + H*", "values": "as above"}, {"step": "SiHCl3* → SiHCl3(g)", "rev-vdW-DF2": [2.62, 2.62, -10.5, -5.7, -2.4], "r²SCAN+rVV10": [2.68, 2.68, -11.1, -6.3, -2.9], "optB88-vdW": [2.58, 2.58, -10.0, -5.3, -2.1], "RPBE": [1.41, 1.41, 2.5, 4.9, 6.6], "log10_prefactor": 17.3}], "H2*": [{"step": "H2* → 2 H*", "rev-vdW-DF2": [-2.3, 0.1, 11.6, 11.7, 11.8], "r²SCAN+rVV10": [-2.49, 0.1, 11.6, 11.8, 11.9], "optB88-vdW": [-2.28, 0.12, 11.4, 11.6, 11.7], "RPBE": [-2.16, 0.12, 11.4, 11.6, 11.7], "bonds_at_the_saddle": "H–H 0.84 Å", "log10_prefactor": 12.7}, {"step": "H2* → H2(g)", "values": "as above"}], "CH3CH(CH3)O*": [{"step": "CH3CH(CH3)O* → CH3CHCH3* + O*", "rev-vdW-DF2": [-2.36, 0.7, 7.4, 8.6, 9.4], "r²SCAN+rVV10": [-2.42, 0.84, 6.0, 7.4, 8.4], "optB88-vdW": [-2.32, 0.67, 7.8, 8.9, 9.7], "RPBE": [-1.71, 0.61, 8.3, 9.4, 10.1], "bonds_at_the_saddle": "C–O 2.06 Å", "log10_prefactor": 14.7}, {"step": "CH3CH(CH3)O* → CH3CH(CH2)O* + H*", "note": "In DFT further bonds parted beyond its top.", "rev-vdW-DF2": [-0.63, 1.0, 3.1, 4.7, 5.8], "r²SCAN+rVV10": [-0.67, 1.06, 2.5, 4.2, 5.4], "optB88-vdW": [-0.56, 1.05, 2.6, 4.3, 5.5], "RPBE": [-0.36, 1.14, 1.7, 3.5, 4.8], "bonds_at_the_saddle": "C–H 1.68 Å", "log10_prefactor": 13.5}, {"step": "CH3CH(CH3)O* → CH3C(CH3)O* + H*", "rev-vdW-DF2": [-0.48, 1.05, 2.9, 4.5, 5.7], "r²SCAN+rVV10": [-0.49, 1.13, 1.9, 3.8, 5.1], "optB88-vdW": [-0.45, 1.12, 2.1, 3.9, 5.2], "RPBE": [-0.42, 1.12, 2.1, 3.9, 5.2], "bonds_at_the_saddle": "C–H 1.74 Å", "log10_prefactor": 13.7}]}, "the_precursor_alone": {"about": "One dose and purge of the precursor on the clean face at 400 °C, in rev-vdW-DF2's simulation.", "gases_given_off_less_taken_up_per_nm2": {"CH3CHCH2(g)": 4.2, "H2(g)": 4.0, "CH3C(CH3)O(g)": 3.3, "Ti(CH3CH(CH3)O)4(g)": -2.0, "CH3CH2CH3(g)": 0.059}, "left_on_each_nm2": {"O*": 4.7, "H*": 2.1, "Ti*": 1.9, "CHCC*": 0.47}, "one_of_its_routes": "Ti(CH3CH(CH3)O)4(g) → Ti* + 2 CH3C(CH3)O(g) + 2 CH3CHCH2(g) + 2 H2(g) + 2 O*", "steps": [{"step": "Ti(CH3CH(CH3)O)4(g) → Ti(CH3CH(CH3)O)4*", "values": "as above"}, {"step": "Ti(CH3CH(CH3)O)4* → Ti(CH3CH(CH3)O)3* + CH3CH(CH3)O*", "values": "as above"}, {"step": "Ti(CH3CH(CH3)O)3* → Ti(CH3CH(CH3)O)2* + CH3CH(CH3)O*", "values": "as above"}, {"step": "Ti(CH3CH(CH3)O)2* → Ti(CH3CH(CH3)O)(CH3C(CH3)O)* + H*", "values": "as above"}, {"step": "Ti(CH3CH(CH3)O)(CH3C(CH3)O)* → Ti(CH3CH(CH3)O)* + CH3C(CH3)O*", "values": "as above"}, {"step": "Ti(CH3CH(CH3)O)* → Ti(CH3C(CH3)O)* + H*", "values": "as above"}, {"step": "Ti(CH3C(CH3)O)* → Ti* + CH3C(CH3)O*", "values": "as above"}, {"step": "CH3CH(CH3)O* → CH3CHCH3* + O*", "times": "2", "values": "as above"}, {"step": "CH3C(CH3)O* → CH3C(CH3)O(g)", "times": "2", "values": "as above"}, {"step": "CH3CHCH3* → CH3CHCH2* + H*", "times": "2", "rev-vdW-DF2": [-0.8, 0.82, 5.5, 6.8, 7.7], "r²SCAN+rVV10": [-0.83, 0.87, 5.0, 6.4, 7.3], "optB88-vdW": [-0.83, 0.86, 5.1, 6.4, 7.4], "RPBE": [-0.82, 0.89, 4.7, 6.1, 7.1], "bonds_at_the_saddle": "C–H 1.73 Å", "log10_prefactor": 14.0}, {"step": "CH3CHCH2* → CH3CHCH2(g)", "times": "2", "rev-vdW-DF2": [1.87, 1.87, -2.1, 1.3, 3.7], "r²SCAN+rVV10": [2.01, 2.01, -3.6, 0.1, 2.6], "optB88-vdW": [1.81, 1.81, -1.5, 1.8, 4.1], "RPBE": [0.86, 0.86, 8.6, 10.1, 11.2], "log10_prefactor": 17.7}, {"step": "2 H* → H2*", "times": "2", "values": "as above"}, {"step": "H2* → H2(g)", "times": "2", "values": "as above"}]}, "by_thermodynamics": {"about": "Each reactant's most favourable overall reaction by itself or with the film, whatever its rate, among the calculated solids and this network's gases, by rev-vdW-DF2's free energy at 300 °C.", "Ti(CH3CH(CH3)O)4": {"reaction": "116/5 Ti5Si3(s) + Ti(CH3CH(CH3)O)4(g) → 87/5 Ti5Si4(s) + 14 TiH2(s) + 12 TiC(s) + 4 TiO(s)", "electronic energy, and free energy at 200, 300 and 400 °C with each gas at 1 bar, in eV": {"rev-vdW-DF2": [-30.49, -29.0, -28.2, -27.38], "r²SCAN+rVV10": [-31.52, -30.03, -29.23, -28.42], "optB88-vdW": [-32.21, -30.71, -29.92, -29.1], "RPBE": [-17.06, -15.57, -14.77, -13.95]}, "agreement": "The functionals agree on the sign at 300 °C, where they differ by up to 15.15 eV, or 59% of its mean size."}, "SiHCl3": {"reaction": "13/5 Ti5Si3(s) + SiHCl3(g) → 11/5 Ti5Si4(s) + 3/2 TiCl2(s) + 1/2 TiH2(s)", "electronic energy, and free energy at 200, 300 and 400 °C with each gas at 1 bar, in eV": {"rev-vdW-DF2": [-3.47, -2.26, -2.03, -1.79], "r²SCAN+rVV10": [-3.56, -2.35, -2.11, -1.88], "optB88-vdW": [-3.7, -2.49, -2.25, -2.01], "RPBE": [-1.54, -0.33, -0.09, 0.15]}, "agreement": "The functionals agree on the sign at 300 °C, where they differ by up to 2.16 eV, or 133% of its mean size."}, "H2": "none"}, "decomposition_in_the_gas": {"method": "Single points in Gaussian bases in our DFT code, on PBE0-D3(BJ) structures, for the single steps that a search with the learned potential OrbMol-v2 found likeliest. Saddles have transition-state theory's rates, and bonds that break without one a ceiling, from rejoining at every collision. The rates are for 10 Pa of the vapour in 100 Pa of N2, and are forward ones alone, so less is lost where the products rejoin. Surfaces, chains and routes of several steps aren't counted, and can be far faster. Against 5 measured rates of silanes' and aluminium alkyls' eliminations at high pressure, the rates were off by a mean factor of 18.1 in ωB97M-V, 19.8 in PBE0-D3(BJ) and 86.0 in r²SCAN-D4. As free-energy barriers, in ωB97M-V, 8 differences between them of over 0.2 eV (0.68 on average) were 29% off, and 100% had the right sign. So ωB97M-V missed our pass mark (tenfold, with differences under 50% off and 85% right in sign). No transition metal's rate was checked, nor the slowing at low pressure. These rates aren't in the simulation.", "Ti(CH3CH(CH3)O)4": {"fastest_at_400_°C": "Ti(CH3CH(CH3)O)4 → TiH(CH3CH(CH3)O)3 + CH3C(CH3)O", "log10 of the calculated channels' forward rate per second at 200, 300 and 400 °C": {"ωB97M-V": [-7.2, -3.5, -0.9], "PBE0-D3(BJ)": [-8.4, -4.5, -1.8], "r²SCAN-D4": [-7.6, -3.8, -1.2], "ωB97M(2)": [-7.8, -4.0, -1.3]}}, "SiHCl3": {"fastest_at_400_°C": "SiHCl3 → SiCl2 + HCl", "log10 of the calculated channels' forward rate per second at 200, 300 and 400 °C": {"ωB97M-V": [-18.0, -12.5, -8.6], "PBE0-D3(BJ)": [-16.2, -11.0, -7.4], "r²SCAN-D4": [-15.6, -10.5, -7.0], "ωB97M(2)": [-18.8, -13.1, -9.2], "CCSD(T)": [-18.4, -12.8, -8.9]}}, "H2": {"fastest_at_400_°C": "H2 → 2 H", "log10 of a ceiling on the calculated channels' forward rate per second at 200, 300 and 400 °C": {"ωB97M-V": [-39.8, -31.6, -25.8], "PBE0-D3(BJ)": [-38.0, -30.1, -24.5], "r²SCAN-D4": [-39.4, -31.3, -25.6], "ωB97M(2)": [-39.8, -31.6, -25.8], "CCSD(T)": [-40.2, -31.9, -26.1]}}}}, "simulated_growth": {"about": "Simulated every 25 °C. Growth is the metal's atoms a nm² in the last cycle, and counts from 0.15. It's unlimited, as in chemical vapour deposition, if it's over 30 or if a dose of the precursor by itself still deposits over a quarter as much after 200 to 1,900 s of it, on the shared steps, which lack any traps or routes that this cycle's add. That deposit may then still be changing, by tenfold or more. What one reactant deposits otherwise is named at about that share, and etching is a net loss of the metal. Such rates assume an endless supply of gas. Self-limited growth needn't be saturated, since the cycle may clear the residues that stop a reactant by itself. A window is where growth is self-limited, the metal's share of the deposit is within 9 at.% of the film's, the precursor doesn't go on depositing with its residues, and no foreign solid is named. One is named only if it's favoured at the end of every dose (in unlimited growth, of the precursor's), among the elements and the incomplete set of compounds, nearly all binary, that were calculated. The face also has to hold over one atom a nm² of each of its foreign elements, even if only in whole ligands, so a solid may be favoured within a window too. Of several, the one that gains most for each of its atoms is named, though another may be more stable. All four functionals put every checked deposition from a halide, a carbonyl or RuO4 too far uphill, by about half of its enthalpy's mean size, so a lack of growth, or etching, may be false even where they agree.", "doubt": "The precursor's carbon has no sink in the model's main runs, so any that stays shuts the face, and limits the growth by assumption. A lack of deposition by the precursor alone, or a window's upper end, is therefore no sign that it's stable. In the other limit, if its carbon can also become graphite with no barrier, which may be too easy, the precursor alone still stops up to 650 °C in rev-vdW-DF2. Other residues, or fragments that don't reach bare C, can still shut the face, so that is no sign of stability either. In rev-vdW-DF2 the equations couldn't be integrated at some temperatures up to 400 °C, which count as giving no growth. In rev-vdW-DF2 at 300 to 350 °C a dose converts or removes nearly all of the main solid in the one layer within reach, so with a deeper reach it might go on.", "rev-vdW-DF2": {"outcomes": {"50 to 125 °C": "no growth of Ti5Si3, with solid TiCl3 favoured", "150 to 200 °C": "no growth of Ti5Si3", "225 to 275 °C": "etching", "300 to 350 °C": "etching; a dose converts or removes nearly all of the main solid within reach, so the amounts may depend on that assumed depth", "375 to 400 °C": "the equations couldn't be integrated", "425 to 525 °C": "etching; a dose converts or removes nearly all of the main solid within reach, so the amounts may depend on that assumed depth", "550 to 650 °C": "etching, with solid C favoured; a dose converts or removes nearly all of the main solid within reach, so the amounts may depend on that assumed depth"}, "°C": [100, 150, 200, 250, 300, 350], "Ti in a cycle": [0, 0, -0.1, -0.57, -3.8, -9.4], "Si in a cycle": [0, 0, -0.06, -0.34, -2.3, -5.6], "Ti from the precursor alone, with no sink for its carbon": [0, 0, 0, 0, 0, 0], "Ti from the precursor alone, if its residues can form solids, and its carbon graphite, with no barrier": [0, 0, 0.013, 0, 0.016, 0.025], "C left in broken ligands by its first dose": [6.3, 4.7, 4.3, 1.5, 1.4, 1.4], "at_200_°C_where_the_cycles_give_no_growth": {"left_on_each_nm2": {"O*": 5.7, "H*": 3.5, "SiCl3*": 2.4, "Cl*": 0.6}}}, "r²SCAN+rVV10": {"outcomes": {"50 to 125 °C": "no growth of Ti5Si3, with solid TiCl3 favoured", "150 to 200 °C": "no growth of Ti5Si3, with solid Ti2O3 favoured", "225 °C": "no growth of Ti5Si3", "250 °C": "no growth of Ti5Si3, with solid Ti4O7 favoured", "275 °C": "etching", "300 to 350 °C": "etching, with solid SiO2 favoured", "375 to 400 °C": "etching, with solid SiO2 favoured; a dose converts or removes nearly all of the main solid within reach, so the amounts may depend on that assumed depth", "425 to 550 °C": "etching; a dose converts or removes nearly all of the main solid within reach, so the amounts may depend on that assumed depth", "575 to 600 °C": "etching, with solid C favoured; a dose converts or removes nearly all of the main solid within reach, so the amounts may depend on that assumed depth", "625 to 650 °C": "etching; a dose converts or removes nearly all of the main solid within reach, so the amounts may depend on that assumed depth"}, "°C": [100, 150, 200, 250, 300, 350, 400], "Ti in a cycle": [0, -0.0094, -0.0053, -0.094, -5.6], "Si in a cycle": [0, 0, 0, -0.056, -3.4], "Ti from the precursor alone, with no sink for its carbon": [0, 0, 0, 0, 0, 0, 0], "Ti from the precursor alone, if its residues can form solids, and its carbon graphite, with no barrier": [0, 0, 0, 0.027, 0.0097, 0.022, 0.029], "C left in broken ligands by its first dose": [5.6, 4.7, 4.7, 1.5, 1.4, 1.4]}, "optB88-vdW": {"outcomes": {"50 to 175 °C": "no growth of Ti5Si3, with solid TiCl3 favoured", "200 °C": "etching, with solid TiCl3 favoured", "225 to 275 °C": "etching", "300 to 650 °C": "etching; a dose converts or removes nearly all of the main solid within reach, so the amounts may depend on that assumed depth"}, "°C": [100, 150, 200, 250, 300, 350, 400], "Ti in a cycle": [0, 0, -0.2, -1.2, -9.4, -9.4, -9.4], "Si in a cycle": [0, 0, -0.12, -0.74, -5.6, -5.6, -5.6], "Ti from the precursor alone, with no sink for its carbon": [0, 0, 0, 0, 0, 0, 0], "Ti from the precursor alone, if its residues can form solids, and its carbon graphite, with no barrier": [0, 0, 0.025, 0, 0.023, 0.015, 0.023], "C left in broken ligands by its first dose": [5.5, 4.5, 3.8, 1.3, 1.4, 1.4, 1.3], "at_175_°C_where_the_cycles_give_no_growth": {"left_on_each_nm2": {"O*": 5.6, "SiCl3*": 2.5, "Cl*": 0.67}}}, "RPBE": {"outcomes": {"50 to 175 °C": "no growth of Ti5Si3", "200 to 250 °C": "etching", "275 to 650 °C": "etching; a dose converts or removes nearly all of the main solid within reach, so the amounts may depend on that assumed depth"}, "°C": [100, 150, 200, 250, 300, 350, 400], "Ti in a cycle": [0, -0.027, -0.36, -9.4, -9.4, -9.4], "Si in a cycle": [0, -0.016, -0.22, -1.4, -5.6, -5.6, -5.6], "Ti from the precursor alone, with no sink for its carbon": [0, 0, 0, 0, 0, 0, 0], "Ti from the precursor alone, if its residues can form solids, and its carbon graphite, with no barrier": [0, 0, 0, 0, 0, 0, 0], "C left in broken ligands by its first dose": [0.27, 0, 0, 0, 0, 0, 0], "at_175_°C_where_the_cycles_give_no_growth": {"left_on_each_nm2": {"Cl*": 3.1, "O*": 0.77, "SiCl3*": 0.13}}}, "rev-vdW-DF2, if every adsorbate crowds every other": {"50 to 225 °C": "no growth of Ti5Si3, with solid TiCl3 favoured", "250 °C": "etching, with solid TiCl3 favoured", "275 °C": "etching, with solid Ti7Cl16 favoured", "300 °C": "etching", "325 to 650 °C": "etching; a dose converts or removes nearly all of the main solid within reach, so the amounts may depend on that assumed depth"}, "rev-vdW-DF2, if a metal atom can join or leave the film with one halogen, as at a kink": {"50 to 125 °C": "no growth of Ti5Si3, with solid TiCl3 favoured", "150 to 200 °C": "no growth of Ti5Si3", "225 to 275 °C": "etching", "300 to 525 °C": "etching; a dose converts or removes nearly all of the main solid within reach, so the amounts may depend on that assumed depth", "550 to 650 °C": "etching, with solid C favoured; a dose converts or removes nearly all of the main solid within reach, so the amounts may depend on that assumed depth"}}, "one_simulated_cycle": {"about": "Cycle 100 of rev-vdW-DF2's simulation at 350 °C, on each nm². Only the largest amounts are given.", "doses": [{"dose": "Ti(CH3CH(CH3)O)4", "gases_given_off_less_taken_up": {"H2(g)": 0.17}, "left_after_its_purge": {"O*": 5.6, "H*": 2.2, "Cl*": 2.2, "TiCl3*": 0.57, "CHCC*": 0.35, "CH3CC*": 0.1}, "change_in_solids": {"Ti5Si3(s)": -0.47, "Ti5Si4(s)": 0.35}}, {"dose": "SiHCl3", "gases_given_off_less_taken_up": {"SiHCl3(g)": -160, "SiH2Cl2(g)": 68, "SiCl4(g)": 56, "SiCl2(g)": 42, "H2(g)": 12, "TiCl4(g)": 9.4, "SiH3Cl(g)": 0.058}, "left_after_its_purge": {"O*": 5.6, "Cl*": 4.0, "H*": 2.2, "CHCC*": 0.25, "CH3CC*": 0.2, "SiCl2*": 0.057}, "change_in_solids": {"Ti5Si3(s)": -1.4, "Ti5Si4(s)": -0.35}}, {"dose": "H2", "gases_given_off_less_taken_up": {"H2(g)": -0.11, "SiHCl3(g)": 0.083}, "left_after_its_purge": {"O*": 5.6, "Cl*": 3.9, "H*": 2.2, "CH3CC*": 0.24, "CHCC*": 0.21}, "change_in_solids": {}}]}, "simulated_window_up_to_400_°C": {"rev-vdW-DF2": "none", "r²SCAN+rVV10": "none", "optB88-vdW": "none", "RPBE": "none", "agreement": "No functional has one.", "rev-vdW-DF2, if every adsorbate crowds every other": "none", "rev-vdW-DF2, if a metal atom can join or leave the film with one halogen, as at a kink": "none"}}